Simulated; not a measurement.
{"material": "amorphous SiO₂/largely crystalline HfO₂ with an oxide layer of 75% In and 25% V", "family": "dipole layers between amorphous silica and largely crystalline hafnia", "design": {"dopant": "In", "codopant": "V", "share": 25}, "added_cations_1e14_per_cm2": {"In": 5.44, "V": 1.81}, "method": "Learned potentials made this structure. NEP89 quenched the two films, and PET-MAD relaxed them, and then, with every mass set to 25 u, melted the middle of the stack at 5000 K, held it at 3200 K for 4.5 ps, cooled it to 1400 K in 9 ps and then to 100 K, and relaxed it. r²SCAN at 500 eV (PAW, Γ point, dipole correction) then relaxed it for up to 12 steps, towards 0.12 eV/Å. Atoms tagged 0 stayed where the potentials put them, and those tagged 2 moved as one body. The undoped stacks' and crystalline oxides' values were calculated beforehand in the DFT code, with the same PAW files. A threshold shift is the vacuum step of a blank, which is the same stack with a layer of HfO₂, less this stack's.", "check_against_measurements": "This method missed its check: for six elements, differences between mean shifts were 0.32 V off, where 0.25 was allowed and predicting no change gives 0.44. That supports a large change's direction, and not its size. The other quantities are unchecked. No measured shift was compared for In. No measured shift was compared for V.", "limits": "There is no silicon channel, gate metal or fixed charge, and the layer was put at the interface by hand. The potentials have no explicit long-range electrostatics. PET-MAD's energies favour large dipoles more than r²SCAN's do, so it probably exaggerates differences between layers. The slab's free faces can set its gap. The melt's height is fixed by an assumed volume for each oxide, which the added thickness mostly repeats.", "note": "This is one small glass. Its step scatters from glass to glass by 0.6 to 1.2 V, depending on the layer, so only the mean of many is a prediction. A state's shares are as the DFT code divides it among the atoms, and another division would give other shares.", "zero_of_the_shifts": "The blank only adds HfO₂ to HfO₂, which should shift nothing, yet its vacuum step lies 0.26 ± 0.05 V from that of the stack with no layer, for an unknown cause. So the zero of these shifts is unsure by about that much, and those from the blank were mostly more negative than the measured ones. This layer's mean shift is negative from the blank and positive from the stack with no layer, so the calculation doesn't show which way it moves a threshold.", "threshold_shift_of_all_cells_V": {"mean": -0.093, "standard_error": 0.066, "cells": 123, "mean_from_the_stack_with_no_layer": 0.174}, "r2SCAN": {"vacuum_step_hafnia_less_silica_eV": -2.499, "slab_gap_eV": 2.323, "highest_filled_state_shares": {"O": 0.95, "Si": 0.03, "Hf": 0.0, "In": 0.01, "V": 0.0}, "lowest_empty_state_shares": {"O": 0.29, "Si": 0.02, "Hf": 0.0, "In": 0.04, "V": 0.65}, "threshold_shift_V": 0.881, "largest_force_left_eV_per_angstrom": 0.082, "dopants": {"In": {"effective_coordination_number": 4.94, "oxygen_bond_angstrom": 2.15, "share_of_its_oxygens_on_Si": 0.36, "share_of_its_oxygens_on_Hf": 0.6}, "V": {"effective_coordination_number": 3.52, "oxygen_bond_angstrom": 1.699, "share_of_its_oxygens_on_Si": 0.62, "share_of_its_oxygens_on_Hf": 0.0}}, "Si_O_Si_bridges": 40, "oxygens_on_one_Si": 16, "O_O_bonds": 0}, "structure_from_the_learned_potentials": {"cell_angstrom": [10.5, 10.5, 29.0], "elements": "O O O O Si O Si O O O O O Si O O Si Si Si O Si Si O O O Si O Si O O Si O O O Si O O O O O Si Si O O Si O O O O O Si Si O O O O O O Si Si O Si O O O Si Si O O Si O O Si O O Hf Hf O O O O O O O O O Hf Hf O Hf O Hf Hf Hf Hf O O Hf O Hf O O O O O O O O Hf Hf O Hf Hf Hf O O O Hf O O O O O O Hf O Hf O O O O O O Hf Hf O O O Hf O O O O Hf Hf In O O O O O In In O V O O In O In O O V O O O In", "tags": "1011000011011110101110010000111011011111000100010111010000001110010100101121121211222112121112222122121112122222112222212112111112122121111222121111111111111111111111", "positions_angstrom": [[4.524, 8.848, 9.506], [8.443, 6.073, 7.681], [9.435, 5.19, 16.486], [6.893, 6.476, 12.0], [9.724, 2.888, 8.162], [2.887, 0.908, 7.866], [4.263, 3.494, 6.834], [10.034, 6.24, 5.671], [0.791, 9.041, 9.97], [2.125, 1.523, 13.064], [4.219, 4.968, 6.167], [9.62, 6.561, 10.229], [3.522, 1.768, 9.134], [5.254, 6.359, 9.984], [8.198, 2.704, 14.49], [7.697, 0.242, 5.692], [0.23, 4.211, 16.501], [8.454, 5.959, 6.047], [6.836, 9.942, 9.648], [9.418, 1.936, 15.157], [1.84, 8.474, 11.059], [3.634, 6.554, 8.029], [2.22, 6.694, 5.865], [8.098, 0.677, 11.711], [1.938, 1.7, 6.78], [7.77, 4.581, 5.457], [6.352, 8.117, 5.951], [4.83, 7.526, 5.807], [7.561, 5.08, 9.832], [6.79, 0.337, 12.686], [8.998, 3.104, 11.7], [3.028, 2.708, 6.078], [8.918, 8.8, 8.812], [8.929, 5.532, 9.133], [8.655, 2.882, 6.974], [9.243, 1.875, 9.378], [5.553, 8.977, 16.144], [1.006, 7.544, 12.124], [2.458, 1.841, 10.373], [9.252, 1.678, 11.027], [7.491, 9.409, 8.335], [9.236, 10.458, 5.248], [0.541, 7.594, 7.766], [1.8, 0.947, 11.57], [6.641, 9.567, 5.219], [3.904, 3.24, 8.426], [10.012, 4.357, 8.797], [5.717, 9.878, 11.854], [6.643, 8.289, 7.534], [4.079, 7.279, 9.437], [6.313, 5.48, 10.806], [0.193, 0.977, 11.384], [7.672, 0.173, 7.326], [6.909, 4.796, 14.034], [0.144, 10.117, 7.533], [0.609, 8.67, 5.364], [5.844, 3.1, 6.663], [0.024, 8.908, 8.614], [0.727, 7.261, 6.165], [7.322, 1.73, 5.139], [7.559, 6.135, 13.437], [10.233, 0.092, 18.343], [2.808, 7.348, 10.443], [1.306, 0.767, 5.608], [0.179, 10.134, 5.903], [5.367, 10.022, 10.261], [0.671, 2.4, 7.581], [5.745, 4.14, 11.409], [3.73, 6.478, 6.432], [7.495, 7.1, 5.405], [4.76, 0.947, 9.774], [7.357, 3.101, 6.046], [2.268, 5.3, 19.439], [10.321, 1.935, 20.168], [7.435, 7.118, 23.432], [8.956, 5.337, 18.527], [7.55, 1.94, 19.96], [8.583, 1.868, 23.86], [4.682, 3.56, 18.23], [8.909, 3.619, 22.047], [7.518, 5.291, 19.956], [7.746, 3.623, 18.04], [3.333, 5.364, 23.858], [0.936, 3.615, 21.855], [0.896, 8.867, 23.813], [1.279, 0.154, 19.617], [8.955, 1.822, 18.536], [8.584, 8.866, 23.861], [1.226, 3.603, 19.804], [6.184, 3.62, 21.848], [3.834, 8.928, 18.471], [6.725, 0.105, 16.332], [6.622, 7.358, 16.405], [7.436, 3.618, 23.434], [3.339, 8.871, 23.857], [6.143, 8.869, 23.802], [4.775, 8.87, 22.327], [7.677, 0.151, 18.257], [10.027, 8.868, 22.338], [3.338, 1.868, 23.856], [10.294, 0.666, 14.58], [3.655, 3.618, 22.04], [5.976, 1.648, 13.056], [5.224, 7.322, 18.191], [5.079, 1.84, 20.241], [3.659, 7.119, 22.047], [2.296, 2.031, 19.354], [4.774, 1.87, 22.327], [7.438, 0.117, 23.434], [0.894, 1.87, 23.815], [10.026, 1.869, 22.339], [2.188, 3.617, 23.437], [6.319, 0.195, 19.804], [0.209, 7.96, 14.822], [8.908, 7.121, 22.042], [6.138, 5.369, 23.804], [2.188, 7.118, 23.438], [6.185, 7.117, 21.846], [0.937, 7.121, 21.854], [10.492, 3.561, 18.078], [3.658, 0.121, 22.04], [10.277, 5.368, 20.136], [0.149, 2.982, 15.469], [2.193, 0.118, 23.439], [8.237, 8.947, 16.508], [6.434, 7.053, 19.807], [5.036, 5.414, 20.153], [10.315, 8.792, 20.185], [7.548, 8.823, 19.928], [0.891, 5.372, 23.806], [7.809, 7.005, 18.12], [8.581, 5.371, 23.857], [4.772, 5.368, 22.329], [1.217, 7.13, 19.717], [6.142, 1.871, 23.801], [2.642, 7.319, 17.752], [5.805, 1.873, 16.271], [6.188, 3.579, 19.693], [5.004, 8.933, 20.196], [8.911, 0.118, 22.048], [0.937, 0.117, 21.858], [6.186, 0.117, 21.848], [8.984, 8.909, 18.513], [10.022, 5.371, 22.333], [7.15, 3.217, 12.581], [2.357, 8.804, 19.92], [1.597, 5.055, 16.447], [9.04, 8.488, 12.297], [2.563, 10.417, 18.025], [9.184, 5.944, 13.028], [3.976, 5.515, 18.055], [9.096, 9.085, 14.482], [2.41, 9.893, 11.604], [9.828, 7.108, 11.903], [7.356, 10.252, 14.174], [10.373, 7.209, 18.17], [1.061, 7.084, 16.326], [2.601, 1.864, 15.898], [3.818, 1.722, 17.603], [7.48, 7.298, 14.552], [8.695, 1.414, 16.514], [1.759, 0.955, 14.711], [5.776, 5.494, 16.483], [2.259, 9.966, 14.866], [5.158, 0.07, 18.107], [6.767, 3.696, 15.901]]}, "structure_after_r2SCAN": {"cell_angstrom": [10.5, 10.5, 29.0], "elements": "O O O O Si O Si O O O O O Si O O Si Si Si O Si Si O O O Si O Si O O Si O O O Si O O O O O Si Si O O Si O O O O O Si Si O O O O O O Si Si O Si O O O Si Si O O Si O O Si O O Hf Hf O O O O O O O O O Hf Hf O Hf O Hf Hf Hf Hf O O Hf O Hf O O O O O O O O Hf Hf O Hf Hf Hf O O O Hf O O O O O O Hf O Hf O O O O O O Hf Hf O O O Hf O O O O Hf Hf In O O O O O In In O V O O In O In O O V O O O In", "tags": "1011000011011110101110010000111011011111000100010111010000001110010100101121121211222112121112222122121112122222112222212112111112122121111222121111111111111111111111", "positions_angstrom": [[4.419, 8.952, 9.394], [8.443, 6.073, 7.681], [9.342, 5.358, 16.292], [6.916, 6.606, 11.89], [9.724, 2.888, 8.162], [2.887, 0.908, 7.866], [4.263, 3.494, 6.834], [10.034, 6.24, 5.671], [0.827, 9.038, 9.95], [2.062, 1.641, 12.991], [4.219, 4.968, 6.167], [9.654, 6.574, 10.201], [3.505, 1.786, 9.117], [5.364, 6.557, 9.865], [8.032, 2.782, 14.323], [7.697, 0.242, 5.692], [0.119, 4.354, 16.297], [8.454, 5.959, 6.047], [6.796, 9.913, 9.64], [9.291, 2.071, 14.973], [1.867, 8.498, 11.054], [3.634, 6.554, 8.029], [2.22, 6.694, 5.865], [8.03, 0.716, 11.638], [1.938, 1.7, 6.78], [7.77, 4.581, 5.457], [6.352, 8.117, 5.951], [4.83, 7.526, 5.807], [7.58, 5.086, 9.836], [6.677, 0.432, 12.559], [8.974, 3.126, 11.656], [3.028, 2.708, 6.078], [8.919, 8.816, 8.84], [8.943, 5.536, 9.121], [8.655, 2.882, 6.974], [9.22, 1.874, 9.352], [5.432, 9.124, 15.969], [1.014, 7.568, 12.106], [2.42, 1.849, 10.334], [9.216, 1.694, 10.988], [7.491, 9.409, 8.335], [9.236, 10.458, 5.248], [0.541, 7.594, 7.766], [1.751, 0.974, 11.528], [6.641, 9.567, 5.219], [3.904, 3.24, 8.426], [10.012, 4.357, 8.797], [5.62, 9.913, 11.794], [6.643, 8.289, 7.534], [4.076, 7.353, 9.385], [6.314, 5.605, 10.722], [0.144, 0.972, 11.356], [7.672, 0.173, 7.326], [6.835, 4.916, 13.897], [0.144, 10.117, 7.533], [0.609, 8.67, 5.364], [5.844, 3.1, 6.663], [0.024, 8.908, 8.614], [0.727, 7.261, 6.165], [7.322, 1.73, 5.139], [7.534, 6.236, 13.331], [10.111, 0.248, 18.155], [2.872, 7.379, 10.478], [1.306, 0.767, 5.608], [0.179, 10.134, 5.903], [5.312, 10.056, 10.193], [0.671, 2.4, 7.581], [5.64, 4.319, 11.338], [3.73, 6.478, 6.432], [7.495, 7.1, 5.405], [4.77, 1.012, 9.749], [7.357, 3.101, 6.046], [2.146, 5.452, 19.248], [10.197, 2.098, 19.97], [7.317, 7.277, 23.227], [8.834, 5.503, 18.322], [7.422, 2.105, 19.759], [8.465, 2.027, 23.654], [4.579, 3.723, 18.033], [8.791, 3.778, 21.842], [7.4, 5.449, 19.753], [7.62, 3.788, 17.833], [3.215, 5.524, 23.652], [0.817, 3.774, 21.649], [0.778, 9.026, 23.607], [1.149, 0.307, 19.423], [8.833, 1.978, 18.344], [8.466, 9.025, 23.655], [1.1, 3.761, 19.596], [6.066, 3.779, 21.642], [3.703, 9.079, 18.28], [6.602, 0.254, 16.134], [6.493, 7.507, 16.214], [7.318, 3.777, 23.228], [3.221, 9.031, 23.651], [6.025, 9.028, 23.596], [4.657, 9.029, 22.121], [7.556, 0.308, 18.077], [9.909, 9.028, 22.132], [3.22, 2.028, 23.651], [10.181, 0.79, 14.437], [3.536, 3.777, 21.834], [5.86, 1.759, 12.852], [5.09, 7.479, 18.001], [4.951, 2.001, 20.032], [3.541, 7.278, 21.842], [2.18, 2.194, 19.182], [4.656, 2.029, 22.121], [7.32, 0.276, 23.228], [0.776, 2.029, 23.609], [9.908, 2.028, 22.134], [2.07, 3.776, 23.232], [6.187, 0.353, 19.6], [0.11, 8.119, 14.659], [8.79, 7.28, 21.836], [6.02, 5.528, 23.599], [2.07, 7.277, 23.232], [6.067, 7.276, 21.64], [0.819, 7.28, 21.648], [10.373, 3.697, 17.865], [3.54, 0.28, 21.835], [10.148, 5.518, 19.931], [-0.005, 3.148, 15.248], [2.075, 0.277, 23.233], [8.119, 9.11, 16.327], [6.308, 7.208, 19.603], [4.91, 5.571, 19.953], [10.194, 8.949, 19.984], [7.425, 8.975, 19.732], [0.773, 5.532, 23.6], [7.683, 7.161, 17.926], [8.463, 5.53, 23.651], [4.654, 5.527, 22.123], [1.099, 7.285, 19.514], [6.024, 2.03, 23.595], [2.505, 7.47, 17.574], [5.667, 2.013, 16.099], [6.073, 3.741, 19.486], [4.88, 9.089, 19.997], [8.793, 0.277, 21.842], [0.819, 0.276, 21.652], [6.068, 0.276, 21.642], [8.853, 9.072, 18.321], [9.904, 5.53, 22.127], [7.071, 3.318, 12.412], [2.234, 8.952, 19.734], [1.497, 5.18, 16.261], [9.04, 8.55, 12.188], [2.434, 10.576, 17.856], [9.163, 6.016, 12.992], [3.845, 5.664, 17.834], [9.005, 9.241, 14.315], [2.381, 9.936, 11.614], [9.838, 7.157, 11.858], [7.234, 10.382, 14.054], [10.25, 7.365, 17.975], [0.946, 7.203, 16.139], [2.406, 2.032, 15.811], [3.7, 1.883, 17.448], [7.418, 7.422, 14.415], [8.594, 1.561, 16.346], [1.635, 1.082, 14.612], [5.633, 5.656, 16.291], [2.172, 10.107, 14.779], [5.023, 0.218, 17.92], [6.606, 3.836, 15.729]]}, "run_times": ["melt and quench of 2 cells with the learned potential PET-MAD, 64 runs (166 atoms): 2,128 to 5,548 s each on 4 vCPUs (AMD EPYC, Intel Xeon).", "r²SCAN relaxation, 127 runs (166 atoms): 118 to 1,987 s each on 16 vCPUs (AMD EPYC, Intel Xeon).", "HSE06 single point, 4 runs (166 atoms): 522 to 996 s each on 16 vCPUs (AMD EPYC, Intel Xeon)."]}